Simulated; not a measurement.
{"formula": "Ba3La", "space_group": "P-6m2", "property": "orbital make-up of the electronic states", "method": {"name": "r²SCAN, with Löwdin's projections of the states", "program": "our DFT code", "known_error": "In our tests on 61 crystals, our DFT code and VASP agreed within 0.05 eV on a centre and 1 point on a share nine times in ten, but another choice of orbitals often changes a share by 10 to 60% of itself, and typically moves a centre by 0.1 eV, or by 0.3 for an early metal's d and 0.7 for a metal's p."}, "notes": ["Our DFT code projects the states on free atoms' orbitals, made orthogonal by Löwdin's method, and our own script averages over energy, so counts and shares are approximate.", "A shell's centre is the mean energy of the middle 80% of its filled states, over all its element's atoms, and its marks are the means around their 10% and 90% points. Its count includes its share of the bonds, so a formally empty shell has one too.", "Energies are from the Fermi level, and states are counted down to −12 eV, or −17 for Ba 5p and La 5d. A shell may have gaps between its marks, so its centre is a mean and needn't be a level. Weight in a distant band can pull a mark far out, and the centre too.", "Densities of states are of both spins, and are converged to about 5%, except beside narrow peaks and in dips. Those at the Fermi level are averaged over about 0.1 eV, so beside a steep edge they take in its tail.", "The rest of the states lies in shells that aren't named, such as most elements' outer s, or in no orbital, as between the atoms. Most metals' empty p shells aren't projected on, so their neighbours' counts and shares take in part of that weight.", "The empty d shell of Ba is projected on for the shares, and not for the counts.", "The d shells of Ba and La are wide enough to take in part of the neighbours' states, so their weight in the filled states and at the Fermi level can be too high.", "The f shell of La is empty in the free atom, so its count is mixed in from other states, and its weight in the filled states and at the Fermi level depends much on the projection.", "These states are calculated without spin–orbit coupling, which would split Ba 5p.", "The remaining notes are on the crystal's structure and ground state.", "r²SCAN can give a metal moments that are too large, or that the real one lacks, and can choose the wrong order."], "caution": "The crystal's structure or ground state is in some doubt; see the notes after the results.", "structure": {"cell": {"a": 4.304, "c": 14.26}, "sites": [["Ba", "1a", 0, 0, 0], ["Ba", "2h", "1/3", "2/3", 0.2666], ["La", "1b", 0, 0, 0.5]], "relaxed_in": "r²SCAN", "starting_structure": "a calculated one from the Alexandria database"}, "values": {"filled_shells": {"Ba 5p": {"electrons_per_atom": 6.0, "centre_eV": -14.54, "lower_mark_eV": -14.8, "upper_mark_eV": -14.4}, "La 5d": {"electrons_per_atom": 2.4, "centre_eV": -0.83, "lower_mark_eV": -1.4, "upper_mark_eV": -0.3}, "La 4f": {"electrons_per_atom": 0.1, "centre_eV": -0.57, "lower_mark_eV": -1.3, "upper_mark_eV": -0.1}}, "states_at_the_fermi_level_per_eV_per_atom": 1.13, "mean_states_per_eV_per_atom_in_ranges_from_the_fermi_level": {"−1.5 to 0 eV": 1.23, "−0.3 to 0 eV": 1.0, "0 to 0.3 eV": 1.76, "0 to 1.5 eV": 3.94}, "shares_at_the_fermi_level_percent": {"Ba 5d": 64, "La 5d": 18, "La 4f": 4, "the rest": 14}, "states_at_the_fermi_level_per_eV_per_atom_of_its_element": {"Ba 5d": 0.97, "La 5d": 0.81, "La 4f": 0.17}}, "ground_state": {"method": "r²SCAN", "program": "our DFT code", "energy_above_hull_meV_per_atom": 98, "magnetic_order": "antiferromagnetic"}, "notes_on_the_results": {"notes": ["Within 1.5 eV of the Fermi level the density of states, per eV and atom and averaged over about 0.1 eV, is highest (10.11) at +1.30 eV. Within 1.5 eV of the Fermi level it is lowest (0.70) at the lower end of that range.", "The remaining notes are on the crystal's structure and ground state.", "In its magnetic order, a distortion shifts atoms by up to 0.03 Å, which is averaged out in the structure that is given."]}, "run_times": {"this_property": ["Our DFT code, r²SCAN single point with density of states, 2 runs (16 atoms, 300 k-points, 972-point k-mesh for the density of states, spin-polarised): 18 min each on 16 vCPUs (Intel Xeon).", "Of these, the runs added for the analysis of the shells (methods run: r²SCAN) used 4.9 vCPU-hours.", "Of these, the runs added for the analysis of the Fermi level (methods run: r²SCAN) used 4.9 vCPU-hours.", "A calculation may also rest on runs that weren't added for it."]}}